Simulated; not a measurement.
{"formula": "Mg3Ni9GeC2", "space_group": "P-3m1", "property": "relaxed structure and formation energy", "method": {"name": "r²SCAN", "program": "dft", "known_error": "On alloys and other crystals with few anions or none in our tests, it missed measured formation enthalpies by 0.05 eV per atom and volumes by 1.5% on average. Its competing phases and elements may have used any of our builds. Put on one zero, their energies agreed within 0.13 meV per atom in nine of ten, but about one magnetic run in fifty ended in another state."}, "notes": ["A learned potential took the relaxation's first steps, and DFT finished it. No distortion of lower symmetry was looked for, except any that an order of spins or orbitals brings, so the crystal may be unstable against one.", "The hull is built from a list of measured and predicted phases of these elements, in the same method. Most of those were relaxed by a learned potential and then loosely by DFT, which in a few left the potential's cell as it was.", "In our tests the cohesive energies of 22 transition metals missed by 0.4 eV per atom on average, and a compound carries its elements' errors in proportion.", "The states at the Fermi level are averaged over about 0.1 eV.", "A label such as Mg1 counts that element's sites, in the structure's order.", "Our list of phases has no other structure of this formula, so none was compared."], "structure": {"cell": {"a": 5.133, "c": 8.017}, "sites": [["Mg", "1a", 0, 0, 0], ["Mg", "2d", "1/3", "2/3", 0.3982], ["Ni", "3e", 0.5, 0, 0], ["Ni", "6i", 0.1633, 0.8367, 0.7275], ["Ge", "1b", 0, 0, 0.5], ["C", "2d", "1/3", "2/3", 0.8556]], "relaxed_in": "r²SCAN", "before_relaxation": {"source": "a calculated one from the Alexandria database", "space_group": "P-3m1", "cell": {"a": 5.185, "c": 8.061}, "sites": [["Mg", "1a", 0, 0, 0], ["Mg", "2d", "1/3", "2/3", 0.3963], ["Ni", "3e", 0.5, 0, 0], ["Ni", "6i", 0.1639, 0.8361, 0.7269], ["Ge", "1b", 0, 0, 0.5], ["C", "2d", "1/3", "2/3", 0.8563]]}}, "values": {"formation_energy_eV_per_atom": -0.135, "energy_above_hull_meV_per_atom": 81, "cohesive_energy_eV_per_atom": 4.54, "band_gap_eV": 0.0, "states_at_fermi_level_per_eV_per_atom": 0.27, "unenhanced_sommerfeld_coefficient_mJ_per_K2_per_mol_of_atoms": 0.64, "density_g_per_cm3": 6.33, "volume_Å3_per_atom": 12.2, "magnetic_order": "none", "dimensions_of_bonding": 3, "is_polar": false, "nearest_neighbours_Å": {"Ni–C": 1.83, "Ni–Ge": 2.33, "Mg–Ni": 2.57}, "neighbours": {"Mg1": "12 Ni (6 at 2.57 and 6 at 2.62 Å) [cuboctahedron]", "Mg2": "9 Ni (6 at 2.76 and 3 at 3.04 Å), 3 Ge at 3.07 Å and 3 Mg at 3.38 Å", "Ni1": "2 C at 1.88 Å (180° apart), 2 Mg at 2.57 Å and 8 Ni (4 at 2.57 and 4 at 2.65 Å)", "Ni2": "1 C at 1.83 Å, 1 Ge at 2.33 Å, 6 Ni (2 at 2.51, 2 at 2.62 and 2 at 2.65 Å) and 4 Mg (1 at 2.62, 2 at 2.76 and 1 at 3.04 Å)", "Ge": "6 Ni at 2.33 Å and 6 Mg at 3.07 Å [distorted icosahedron]", "C": "6 Ni (3 at 1.83 and 3 at 1.88 Å) [CNi₆ octahedron]"}, "lowest_mixture_of_other_formulas": [{"formula": "Mg2Ni6C", "space_group": "Fm-3m", "share_of_atoms": 0.665, "formation_energy_eV_per_atom": -0.18, "structure_is_from": "Alexandria"}, {"formula": "Mg6Ni16Ge7", "space_group": "Fm-3m", "share_of_atoms": 0.252, "formation_energy_eV_per_atom": -0.357, "structure_is_from": "the Materials Project"}, {"formula": "C", "share_of_atoms": 0.059}, {"formula": "Ni3Ge", "space_group": "Pm-3m", "share_of_atoms": 0.023, "formation_energy_eV_per_atom": -0.244, "structure_is_from": "the Materials Project"}], "energy_above_that_mixture_meV_per_atom": 81}, "notes_on_the_results": {"notes": ["The formation energy is relative to hcp Mg, ferromagnetic fcc Ni, diamond Ge and graphite.", "No lower state came from starting with parallel spins."]}, "run_times": {"relaxation_and_ground_state": ["The learned potential PET-OMat, first guess at the structure, which DFT may not use (15 atoms): 18 s on 4 vCPUs (AMD EPYC).", "r²SCAN single point, 4 runs (15 atoms): from 13 s (240 k-points, light settings) to 25 s (75 k-points, spin-polarised) on 4 vCPUs (Intel Xeon), summing to 79 s.", "r²SCAN single point (15 atoms, 600 k-points): 11 s on 16 vCPUs (Intel Xeon).", "r²SCAN relaxation (15 atoms, 245 k-points, 7 steps): 37 s on 16 vCPUs (Intel Xeon).", "r²SCAN single point with band energies (15 atoms, 288 k-points, bands at 173 k-points): 19 s on 16 vCPUs (Intel Xeon).", "Together these used 24 vCPU-minutes."]}}